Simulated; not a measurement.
{"formula": "NaLiYb2F8", "space_group": "Cmcm", "property": "magnetic ordering temperature, exchange couplings and magnons", "method": {"name": "r²SCAN fit to collinear orders' energies, with a classical Monte Carlo", "program": "The DFT code and UppASD 6.0.2", "known_error": "Our tests had too few crystals with such spins to give its error."}, "notes": ["These values belong to the calculated collinear order, which may well not be the real one, and another order would have others.", "The couplings are from the energies of collinear orders, with the relaxed crystal held. 13 runs were made, in cells of up to 48 atoms. The k-meshes have 24 to 36 points.", "The Curie–Weiss temperature is much rougher than an ordering temperature, and can have the wrong sign where couplings compete.", "With the same couplings, quantum spins S would have mean-field and Curie–Weiss temperatures (S + 1)/S times as large as these classical ones.", "The remaining notes are on the crystal's structure and ground state.", "r²SCAN binds trivalent Yb too weakly, by about 0.6 eV for each Yb atom beyond its usual error, and divalent YbCl₂ by 0.4, in our tests against measurement. It also puts Yb's filled 4f levels too high, which narrows the gap of a compound of divalent Yb or closes it.", "Beside the open 4f shell of trivalent Ce, Eu or Yb, the gap in r²SCAN usually opens at the 4f levels, and was 4 to 8 times too narrow in our tests on five oxides.", "With spin–orbit coupling a gap in r²SCAN is usually too narrow, so it needn't be nearer the real one than the gap without.", "r²SCAN can choose the wrong magnetic order, or give one to a crystal that really has none."], "caution": "Some of these results are doubtful; see the notes after them.", "values": {"curie_temperature_K": null}, "structure": {"cell": {"a": 10.312, "b": 8.193, "c": 6.941}, "sites": [["Na", "4c", 0, 0.3412, 0.25], ["Li", "4a", 0, 0, 0], ["Yb", "8g", 0.1873, 0.7368, 0.25], ["F", "4c", 0, 0.6099, 0.25], ["F", "4c", 0, 0.9141, 0.25], ["F", "8g", 0.2185, 0.4733, 0.25], ["F", "16h", 0.1375, 0.2004, 0.0507]], "relaxed_in": "r²SCAN", "starting_structure": "a measured one from the Crystallography Open Database"}, "ground_state": {"method": "r²SCAN", "program": "dft", "energy_above_hull_meV_per_atom": 15, "magnetic_order": "ferromagnetic", "kind_of_order_is_decided_in_this_method": false}, "notes_on_the_results": {"notes": ["Because of the f moments of Yb, none of the figures below is given as a value.", "They are fitted to E = −Σ J e·e over pairs of unit vectors, so a positive J favours parallel spins. There are 7 couplings, out to 6.4 Å, which take in those of longer bonds. Of the couplings, 2 are too small to tell from none, and taken as none. The fit misses the energies by 0.00 meV per spin, where those energies span 0.27 meV per spin. The spins are Yb 1.0 μB, by the orders' net moments. Spin–orbit coupling is left out, and the functional describes the f moments of Yb badly, so what follows may be far from the truth.", "The chief couplings in meV, each with the first atom's number of such neighbours: Yb–Yb +0.02 (2 at 3.71 Å), −0.05 (1 at 3.86 Å), +0.09 (2 at 4.30 Å), 0.00 (4 at 6.22 Å), −0.01 (1 at 6.45 Å).", "All of one atom's couplings add up to: Yb +0.17 meV.", "Cooled in UppASD, the model ends in another collinear order, 0.05 meV per spin below this order. That gain is 35.5% of the cooled state's energy. In that state the Yb–Yb pairs at 3.86 Å that are parallel in this order have a mean cosine of −1.00, and the Yb–Yb pairs at 6.45 Å that are parallel in this order have a mean cosine of −1.00.", "In a classical Monte Carlo (UppASD) the cooled state orders at 0.63 K, against 1.0 K in mean field. That state isn't the collinear order that was calculated. The Curie–Weiss temperature is +0.66 K.", "The remaining notes are on the crystal's structure and ground state.", "The magnetic order is undecided, since the lowest states are too close to rank with confidence."]}, "run_times": {"this_property": ["r²SCAN single point, 4 runs (24 atoms, 36 k-points, spin-polarised): 93 s to 2.8 min each on 4 vCPUs (AMD EPYC), summing to 8.3 min.", "r²SCAN single point, 9 runs (48 atoms, 24 k-points, spin-polarised): 51 s to 1.9 min each on 16 vCPUs (AMD EPYC), summing to 13 min.", "UppASD, classical Heisenberg Monte Carlo temperature scan with the model's ground state (4 spins and 20 couplings per cell, supercells of some thousands of spins): 32 s on 16 vCPUs (AMD EPYC).", "Together these used 4.1 vCPU-hours."]}}